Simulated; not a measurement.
{"film": "amorphous In–Ga–Zn oxide (In:Ga:Zn = 2:2:1)", "defect": "one added H", "method": "Plane-wave PAW DFT in VASP 6.6.1, with the potentials In_d, Ga_d_GW, Zn, O and H, at 450 eV, in a periodic amorphous cell of about 72 metal atoms, made self-consistent at the one k-point (¼, ¼, ¼). Each run begins with a rough one in PBEsol, which in a charged cell gives a BRMIX warning, as it starts from neutral atoms. Every run is a single point at a structure that r²SCAN relaxed in our DFT code, in a cell that a learned potential had quenched. A defect's structure is a minimum from a search about one site. It needn't be the lowest there, nor its charge the stable one. The cell has one defect for about 100 O, and a uniform background cancels any charge. Its O are matched to the perfect film's by the least movement, which also names any vacant site, and a distance from the defect is from the nearest of that site and its H. The O K edge is the absorption of X-rays by one O's 1s electron, in the dipole approximation, as the mean of three polarisations. The cell is made self-consistent, without spin, with a whole 1s electron or half of one taken from that O and from the cell, in the meta-GGA r²SCAN or LAK. With that density held, the empty levels are found at four special k-points. A line's energy is its level, plus the cost in total energy of the whole hole in the same functional, plus one constant for each method, which puts crystalline ZnO's highest peak at 537.6 eV, the median of seven published spectra, which span 1.1 eV. Lines are Gaussians, 1 eV wide at half height, and there are no vibrations or excitations of a second electron. Everything is for 528 to 548 eV. The edge is where the cross-section first reaches 0.25 Mb, the mean energy is weighted by it, and a peak is a maximum that stands out by 3% of the highest. An initial-state shift is the depth of r²SCAN's 1s level with no hole, less the mean in the perfect cell. For that, the levels of the half of the atoms that lie furthest from the defect are aligned with the perfect cell's. The O is the hydroxyl's, or at a vacancy the one within 4 Å whose level the vacancy changes most, up or down. It's compared with the O at the same site of the perfect film. A film's spectrum would be the mean over all its O. The initial-state shifts aren't corrected for the charged defect's periodic images or background. In, Ga and Zn count as bonded to O within 2.65, 2.35 and 2.5 Å, and to H within 2.45, 2.2 and 2.25, and H to O within 1.3.", "film's_making": "The film is modelled by 8 cubic, periodic and stoichiometric cells of 168 atoms, with no surface and no hydrogen of their own. A learned potential cooled each from a melt, at 10 K/ps from 1,900 to 700 K, at no pressure. r²SCAN relaxed the cells to zero pressure, though a cube keeps a shear stress of about 1 GPa, and aged them: it put a vacancy (neutral, and +2) or a proton at each O, or a hydride beside each metal atom, relaxed, undid that and relaxed again, and kept any form that was over 0.04 eV lower with no O–O or metal–metal bond. A wider search can still find lower ones. A sputtered or ALD film isn't made so, and its structure may differ.", "known_errors": "At three sites in r²SCAN with a whole hole, a 3×3×3 mesh in place of the four k-points changed the cross-section by 1% on average, and moved the edge and peaks by at most 0.1 eV, though a faint peak can come or go. No larger cell was tried, and no second code has repeated a spectrum.", "lab_check": "Six measured peaks of crystalline β-Ga₂O₃, In₂O₃ and Mg(OH)₂ were compared with our nearest ones. On the scale that we had fixed beforehand, from the highest peaks of ZnO and MgO, r²SCAN's with a whole hole were 1.0 eV off on average, or 30% of the peaks' spacing, which misses our bar of 15%. That matched different peaks of MgO, so after seeing the spectra we set the scale here on ZnO alone. On it the miss is 0.5 eV (15%) with a whole hole in either functional, which is no fresh test. Half a hole does as well on the oxides, but gives no separate first peak in the hydroxide. The heights weren't checked, and we found no measured spectrum of a film like these or of a defect.", "series": "O K edges: added H atoms in amorphous In–Ga–Zn oxide (In:Ga:Zn = 2:2:1)", "cell": {"name": "cell 1, site 134", "atoms_with_no_defect": "In28 Ga28 Zn14 O98", "side_Å": 12.92, "film's_density_g/cm³": 5.88}, "charge": "+1", "hydrogen_is": "a hydroxyl", "atoms_within_4_Å_of_the_defect_or_described_below,_by_their_numbers_in_this_cell,_xyz_in_Å": "H 168: 0.00 0.00 0.00; O 138: -0.16 0.50 -0.82; O 71: -1.67 -0.96 1.00; Zn 67: 0.57 2.24 -0.21; O 118: 0.71 1.47 1.70; O 97: 1.32 -1.34 1.66; In 3: -2.05 -1.15 -0.96; Zn 68: 1.30 -2.24 0.02; O 134: -0.15 -2.26 -1.27; In 2: 0.73 -0.59 -2.47; In 15: -1.28 0.60 2.36; O 96: 2.45 -1.41 -1.33; In 4: 2.48 0.24 2.19; O 72: -2.22 2.17 1.35; O 76: 2.32 2.34 -1.05; O 152: -1.38 -0.48 -3.17; Ga 43: 0.29 -2.18 2.94; O 127: -3.55 0.24 -1.60; O 87: -0.51 3.85 -0.45; O 149: 1.18 1.17 -3.55; O 106: -0.61 -0.83 3.80; O 117: 3.88 0.60 0.68", "O": "atom 138", "is": "a hydroxyl's O", "neighbours_(and_how_many_O_each_metal_has)": "Zn at 1.99 Å (4 O), In at 2.16 Å (6 O), In at 2.51 Å (6 O); H at 0.971 Å", "from_the_defect_Å": 0.97, "in_the_perfect_film": "Zn at 1.94 Å (4 O), In at 2.14 Å (6 O), In at 2.22 Å (5 O), Ga at 2.24 Å (5 O)", "moved_from_there_Å": 0.7, "initial-state_shift_in_r²SCAN_eV": 0.59, "of_which_the_change_from_the_perfect_film_eV": 1.14, "absorption_in_the_perfect_film": {"cross-section_in_Mb_at_every_0.5_eV_from_528_eV": {"r²SCAN, whole hole": "0.00 0.00 0.00 0.00 0.01 0.04 0.09 0.21 0.38 0.59 0.84 0.95 0.84 0.73 0.68 0.70 0.75 0.82 0.83 0.80 0.80 0.77 0.77 0.80 0.73 0.55 0.41 0.33 0.26 0.25 0.27 0.31 0.33 0.34 0.33 0.31 0.31 0.31 0.30 0.30 0.29", "r²SCAN, half a hole": "0.00 0.00 0.00 0.01 0.04 0.07 0.14 0.24 0.38 0.62 0.83 0.90 0.84 0.75 0.72 0.74 0.82 0.92 0.97 0.99 0.97 0.96 1.02 1.09 0.99 0.76 0.56 0.41 0.34 0.34 0.36 0.39 0.40 0.39 0.38 0.37 0.36 0.35 0.34 0.31 0.31", "LAK, whole hole": "0.00 0.00 0.00 0.00 0.01 0.04 0.10 0.23 0.39 0.59 0.82 0.92 0.84 0.72 0.68 0.72 0.76 0.81 0.80 0.76 0.75 0.72 0.72 0.74 0.70 0.53 0.39 0.31 0.26 0.25 0.28 0.31 0.33 0.34 0.33 0.31 0.31 0.30 0.30 0.29 0.28"}, "peaks_in_eV_(and_Mb)": {"r²SCAN, whole hole": "533.4 (0.95), 536.7 (0.83), 539.5 (0.80), 544.4 (0.34)", "r²SCAN, half a hole": "533.5 (0.90), 537.4 (0.99), 539.5 (1.09), 544.0 (0.40)", "LAK, whole hole": "533.5 (0.92), 536.6 (0.82), 539.6 (0.75), 544.4 (0.34)"}, "edge_eV": {"r²SCAN, whole hole": 531.63, "r²SCAN, half a hole": 531.54, "LAK, whole hole": 531.58}, "mean_energy_eV": {"r²SCAN, whole hole": 538.2, "r²SCAN, half a hole": 538.42, "LAK, whole hole": 538.17}}, "absorption_with_the_defect": {"cross-section_in_Mb_at_every_0.5_eV_from_528_eV": {"r²SCAN, whole hole": "0.00 0.00 0.00 0.00 0.00 0.00 0.00 0.00 0.01 0.04 0.09 0.20 0.36 0.63 1.03 1.41 1.47 1.26 1.07 0.86 0.77 0.82 0.86 0.84 0.82 0.78 0.69 0.57 0.47 0.40 0.34 0.31 0.28 0.27 0.29 0.34 0.36 0.37 0.37 0.37 0.40", "r²SCAN, half a hole": "0.00 0.00 0.00 0.00 0.00 0.00 0.00 0.01 0.03 0.06 0.11 0.17 0.28 0.47 0.62 0.71 0.86 1.10 1.23 1.09 1.03 1.06 1.07 1.07 1.07 1.08 1.02 0.89 0.72 0.57 0.48 0.40 0.35 0.35 0.38 0.41 0.42 0.42 0.40 0.40 0.46", "LAK, whole hole": "0.00 0.00 0.00 0.00 0.00 0.00 0.00 0.00 0.01 0.04 0.09 0.19 0.35 0.62 1.04 1.45 1.53 1.28 1.07 0.86 0.74 0.76 0.81 0.79 0.76 0.73 0.67 0.56 0.48 0.41 0.34 0.30 0.29 0.27 0.28 0.33 0.35 0.37 0.37 0.37 0.39"}, "peaks_in_eV_(and_Mb)": {"r²SCAN, whole hole": "535.8 (1.50), 539.0 (0.86)", "r²SCAN, half a hole": "536.9 (1.23), 540.4 (1.08)", "LAK, whole hole": "535.8 (1.56), 539.0 (0.81)"}, "edge_eV": {"r²SCAN, whole hole": 533.68, "r²SCAN, half a hole": 533.88, "LAK, whole hole": 533.72}, "mean_energy_eV": {"r²SCAN, whole hole": 539.16, "r²SCAN, half a hole": 539.84, "LAK, whole hole": 539.14}}, "change_from_the_perfect_film_eV": {"edge": {"r²SCAN, whole hole": 2.05, "r²SCAN, half a hole": 2.34, "LAK, whole hole": 2.14}, "mean energy": {"r²SCAN, whole hole": 0.96, "r²SCAN, half a hole": 1.41, "LAK, whole hole": 0.96}}, "run_times": ["r²SCAN ground state, with core levels and field gradients, in VASP, 2 runs (168 to 169 atoms): 803 to 822 s each on 16 vCPUs (AMD EPYC, Intel Xeon).", "r²SCAN single point with a core hole, and its absorption at that density, in VASP, 2 runs (168 to 169 atoms): 1,881 to 2,169 s each on 16 vCPUs (AMD EPYC).", "r²SCAN single point with half a core hole, and its absorption at that density, in VASP, 2 runs (168 to 169 atoms): 1,510 to 2,300 s each on 16 vCPUs (AMD EPYC).", "LAK single point with a core hole, and its absorption at that density, in VASP, 2 runs (168 to 169 atoms): 1,905 to 2,364 s each on 16 vCPUs (AMD EPYC, Intel Xeon).", "LAK ground state, with core levels and field gradients, in VASP, 2 runs (168 to 169 atoms): 872 to 1,067 s each on 16 vCPUs (AMD EPYC)."]}